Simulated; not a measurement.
{"formula": "Rb3Bi2SbTe6", "space_group": "C2/m", "property": "Mössbauer parameters", "of": {"nucleus": "121Sb"}, "method": {"name": "r²SCAN+rVV10", "program": "dft", "known_error": "In our tests its isomer shifts missed 16 measured ones by 0.5 mm/s on average, and its quadrupole couplings missed 83 measured ones of various elements, three of them Sb's, by 10% in the median."}, "notes": ["The parameters are for atoms at rest. Velocities are for the γ ray of 37.13 keV. The coupling is eQVzz, for the ground level's tabulated quadrupole moment Q of −543 mb (Stone, IAEA, INDC(NDS)-0833, 2021).", "The isomer shift is against InSb, from the density at the nucleus by a straight line that is fitted to the measured shifts of 16 sites. In our tests that line put InSb itself at +0.47 mm/s, and not at zero. How well it ranks similar crystals hasn't been tested.", "Spin–orbit coupling is left out, which can move the gradients at and beside Bi, Sb and Te. In our tests it moved some heavy elements' by next to nothing, and Bi's in Bi₂Se₃ by over half.", "The remaining notes are on the crystal's structure and ground state.", "The ground state's two gaps alone don't show whether spin–orbit coupling has inverted the bands.", "Without spin–orbit coupling, the gap in r²SCAN+rVV10 of a compound of Pb, Bi or Po can be far wider than the real one, as it is in PbTe and Bi₂Te₃.", "With spin–orbit coupling a gap in r²SCAN+rVV10 is usually too narrow, unless the bands are inverted, so it needn't be nearer the real one than the gap without."], "values": {"sites": {"Sb": {"isomer_shift_mm_per_s": -7.37, "quadrupole_coupling_mm_per_s": -0.28, "Vzz_1e21_V_per_m2": 0.65, "asymmetry": 0.03, "Vzz_axis": "at 54° to its shortest bond (to Te)"}}}, "structure": {"cell": {"a": 7.844, "b": 13.586, "c": 8.902, "beta": 107.08}, "sites": [["Rb", "2a", 0, 0, 0], ["Rb", "4g", 0, 0.3314, 0], ["Bi", "4h", 0, 0.1664, 0.5], ["Sb", "2d", 0, 0.5, 0.5], ["Te", "4i", 0.2407, 0, 0.7046], ["Te", "8j", 0.2317, 0.3361, 0.7037]], "relaxed_in": "r²SCAN+rVV10", "starting_structure": "a calculated one from the Alexandria database"}, "ground_state": {"method": "r²SCAN+rVV10", "program": "dft", "energy_above_hull_meV_per_atom": 1, "magnetic_order": "none"}, "notes_on_the_results": {"notes": ["By Löwdin's projections, Sb's valence shell holds 1.97 s and 2.60 p electrons, of which the p orbital along the axis of Vzz holds 0.87 electrons, and the two across it 0.87 each on average. These counts move charge from anions to cations, so they compare only between sites with like neighbours, and to about 0.03 electron. In our tests an imbalance of under 0.2 electron followed the gradient poorly. In a few test crystals an s electron was worth about −19 mm/s of shift, and a p electron +1."]}, "run_times": {"this_property": ["r²SCAN+rVV10 single point with electric field gradients (12 atoms, 100 k-points): 14 s on 16 vCPUs (Intel Xeon).", "r²SCAN+rVV10 single point (12 atoms, 100 k-points): 20 s on 16 vCPUs (Intel Xeon).", "Together these used 9.1 vCPU-minutes."]}}